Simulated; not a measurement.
{"formula": "Sr4Bi6O19", "space_group": "I23", "property": "shifts of the vibrations at Γ with pressure", "method": {"name": "harmonic modes at Γ, from force constants by perturbation theory in r²SCAN, in cells with 2% less and more volume, with the shape and atoms relaxed", "program": "The DFT code, with our own scripts for the modes and their slopes", "known_error": "In our tests on 14 insulators without moments, half of 62 measured slopes, all under 10 cm⁻¹ per GPa, were met within 0.4, and nine in ten within 1.1."}, "notes": ["A Grüneisen parameter is −d ln ν/d ln V, and a slope is that times the frequency over the bulk modulus, both at zero pressure and 0 K.", "In our tests, two codes' Grüneisen parameters differed by up to 0.15 for lines above 170 cm⁻¹, and mostly by up to 0.4 for those from 90 to 150, and none under 90 was compared. For a line near 90 cm⁻¹ that pressure softens fast, they were −5.9 and −4.4.", "Polar modes are taken at their transverse frequencies.", "The vibrations are calculated without spin–orbit coupling, which can shift them with such heavy atoms."], "caution": "Some of these results are doubtful; see the notes after them.", "structure": {"cell": {"a": 9.717}, "sites": [["Sr", "8c", 0.1433, 0.1433, 0.1433], ["Bi", "12e", 0.1665, 0.5, 0], ["O", "2a", 0, 0, 0], ["O", "12d", 0.3574, 0, 0], ["O", "24f", 0.0087, 0.2845, 0.6783]], "relaxed_in": "r²SCAN", "starting_structure": "a calculated one from the Alexandria database"}, "values": {"highest_mode_slope_cm-1_per_GPa": null, "highest_mode_gruneisen_parameter": null, "least_gruneisen_parameter_of_modes_from_50_cm-1": null, "modes": [{"frequency_cm-1": 57, "symmetry": "T", "allowed_in": "Raman and infrared", "gruneisen_parameter": 0.7, "slope_cm-1_per_GPa": 0.7, "kinetic_energy_and_motion": "Sr 42%, Bi 36%, O 22%"}, {"frequency_cm-1": 77, "symmetry": "T", "allowed_in": "Raman and infrared", "gruneisen_parameter": 0.1, "slope_cm-1_per_GPa": 0.1, "kinetic_energy_and_motion": "Bi 61%, Sr 25%"}, {"frequency_cm-1": 79, "symmetry": "T", "allowed_in": "Raman and infrared", "gruneisen_parameter": 0.8, "slope_cm-1_per_GPa": 1.2, "kinetic_energy_and_motion": "Sr 68%, Bi 26%"}, {"frequency_cm-1": 94, "symmetry": "A", "allowed_in": "Raman", "gruneisen_parameter": null, "slope_cm-1_per_GPa": null, "kinetic_energy_and_motion": "O 93%"}, {"frequency_cm-1": 104, "symmetry": "T", "allowed_in": "Raman and infrared", "gruneisen_parameter": 0.2, "slope_cm-1_per_GPa": 0.4, "kinetic_energy_and_motion": "Sr 47%, Bi 44%"}, {"frequency_cm-1": 110, "symmetry": "E", "allowed_in": "Raman", "gruneisen_parameter": 1.2, "slope_cm-1_per_GPa": 2.5, "kinetic_energy_and_motion": "Sr 98%"}, {"frequency_cm-1": 115, "symmetry": "T", "allowed_in": "Raman and infrared", "gruneisen_parameter": 0.9, "slope_cm-1_per_GPa": 2.0, "kinetic_energy_and_motion": "Bi 45%, Sr 42%"}, {"frequency_cm-1": 126, "symmetry": "T", "allowed_in": "Raman and infrared", "gruneisen_parameter": 0.3, "slope_cm-1_per_GPa": 0.8, "kinetic_energy_and_motion": "Bi 65%, O 25%"}, {"frequency_cm-1": 144, "symmetry": "T", "allowed_in": "Raman and infrared", "gruneisen_parameter": 0.0, "slope_cm-1_per_GPa": 0.1, "kinetic_energy_and_motion": "Bi 57%, Sr 27%, O 16%"}, {"frequency_cm-1": 147, "symmetry": "A", "allowed_in": "Raman", "gruneisen_parameter": -0.1, "slope_cm-1_per_GPa": -0.3, "kinetic_energy_and_motion": "Bi 80%"}, {"frequency_cm-1": 154, "symmetry": "T", "allowed_in": "Raman and infrared", "gruneisen_parameter": 1.0, "slope_cm-1_per_GPa": 3.0, "kinetic_energy_and_motion": "O 76%"}, {"frequency_cm-1": 182, "symmetry": "A", "allowed_in": "Raman", "gruneisen_parameter": 0.28, "slope_cm-1_per_GPa": 0.9, "kinetic_energy_and_motion": "Sr 82%"}, {"frequency_cm-1": 208, "symmetry": "E", "allowed_in": "Raman", "gruneisen_parameter": 0.24, "slope_cm-1_per_GPa": 0.9, "kinetic_energy_and_motion": "Bi 93%"}, {"frequency_cm-1": 214, "symmetry": "T", "allowed_in": "Raman and infrared", "gruneisen_parameter": -0.28, "slope_cm-1_per_GPa": -1.1, "kinetic_energy_and_motion": "O 94%"}, {"frequency_cm-1": 230, "symmetry": "T", "allowed_in": "Raman and infrared", "gruneisen_parameter": 1.86, "slope_cm-1_per_GPa": 7.8, "kinetic_energy_and_motion": "O 89%"}, {"frequency_cm-1": 271, "symmetry": "T", "allowed_in": "Raman and infrared", "gruneisen_parameter": 0.29, "slope_cm-1_per_GPa": 1.4, "kinetic_energy_and_motion": "O 74%, Bi 25%"}, {"frequency_cm-1": 282, "symmetry": "E", "allowed_in": "Raman", "gruneisen_parameter": 1.33, "slope_cm-1_per_GPa": 6.9, "kinetic_energy_and_motion": "O 100%"}, {"frequency_cm-1": 297, "symmetry": "T", "allowed_in": "Raman and infrared", "gruneisen_parameter": 1.26, "slope_cm-1_per_GPa": 6.9, "kinetic_energy_and_motion": "O 97%"}, {"frequency_cm-1": 341, "symmetry": "T", "allowed_in": "Raman and infrared", "gruneisen_parameter": 0.73, "slope_cm-1_per_GPa": 4.6, "kinetic_energy_and_motion": "O 94%"}, {"frequency_cm-1": 396, "symmetry": "T", "allowed_in": "Raman and infrared", "gruneisen_parameter": 0.84, "slope_cm-1_per_GPa": 6.1, "kinetic_energy_and_motion": "O 93%; stretches Bi–O"}, {"frequency_cm-1": 398, "symmetry": "T", "allowed_in": "Raman and infrared", "gruneisen_parameter": 1.09, "slope_cm-1_per_GPa": 8.0, "kinetic_energy_and_motion": "O 94%; stretches Bi–O"}, {"frequency_cm-1": 400, "symmetry": "A", "allowed_in": "Raman", "gruneisen_parameter": 0.47, "slope_cm-1_per_GPa": 3.5, "kinetic_energy_and_motion": "O 92%; stretches Bi–O"}, {"frequency_cm-1": 415, "symmetry": "T", "allowed_in": "Raman and infrared", "gruneisen_parameter": 0.81, "slope_cm-1_per_GPa": 6.2, "kinetic_energy_and_motion": "O 94%; stretches Bi–O"}, {"frequency_cm-1": 437, "symmetry": "E", "allowed_in": "Raman", "gruneisen_parameter": 0.53, "slope_cm-1_per_GPa": 4.2, "kinetic_energy_and_motion": "O 98%"}, {"frequency_cm-1": 460, "symmetry": "T", "allowed_in": "Raman and infrared", "gruneisen_parameter": 0.5, "slope_cm-1_per_GPa": 4.2, "kinetic_energy_and_motion": "O 90%; stretches Bi–O"}, {"frequency_cm-1": 474, "symmetry": "A", "allowed_in": "Raman", "gruneisen_parameter": 0.38, "slope_cm-1_per_GPa": 3.3, "kinetic_energy_and_motion": "O 100%; stretches Bi–O"}, {"frequency_cm-1": 478, "symmetry": "T", "allowed_in": "Raman and infrared", "gruneisen_parameter": 0.72, "slope_cm-1_per_GPa": 6.3, "kinetic_energy_and_motion": "O 95%; stretches Bi–O"}, {"frequency_cm-1": 499, "symmetry": "T", "allowed_in": "Raman and infrared", "gruneisen_parameter": 0.61, "slope_cm-1_per_GPa": 5.6, "kinetic_energy_and_motion": "O 95%; stretches Bi–O"}, {"frequency_cm-1": 516, "symmetry": "E", "allowed_in": "Raman", "gruneisen_parameter": 0.53, "slope_cm-1_per_GPa": 5.0, "kinetic_energy_and_motion": "O 99%; stretches Bi–O"}, {"frequency_cm-1": 539, "symmetry": "A", "allowed_in": "Raman", "gruneisen_parameter": 0.5, "slope_cm-1_per_GPa": 5.0, "kinetic_energy_and_motion": "O 98%; stretches Bi–O"}, {"frequency_cm-1": 561, "symmetry": "T", "allowed_in": "Raman and infrared", "gruneisen_parameter": 0.56, "slope_cm-1_per_GPa": 5.8, "kinetic_energy_and_motion": "O 99%; stretches Bi–O"}, {"frequency_cm-1": 593, "symmetry": "T", "allowed_in": "Raman and infrared", "gruneisen_parameter": 0.62, "slope_cm-1_per_GPa": 6.7, "kinetic_energy_and_motion": "O 96%; stretches Bi–O"}, {"frequency_cm-1": 649, "symmetry": "T", "allowed_in": "Raman and infrared", "gruneisen_parameter": 0.46, "slope_cm-1_per_GPa": 5.5, "kinetic_energy_and_motion": "O 98%; stretches Bi–O"}, {"frequency_cm-1": 657, "symmetry": "E", "allowed_in": "Raman", "gruneisen_parameter": null, "slope_cm-1_per_GPa": null, "kinetic_energy_and_motion": "O 98%; stretches Bi–O"}], "bulk_modulus_GPa": 54}, "ground_state": {"method": "r²SCAN", "program": "dft", "energy_above_hull_meV_per_atom": 66, "magnetic_order": "none"}, "notes_on_the_results": {"notes": ["The lines at 94 and 657 cm⁻¹ move too unevenly on the two sides to have a single slope. Squeezing and stretching give Grüneisen parameters of 4.06 and −0.77 at 94 cm⁻¹; 0.22 and 0.46 at 657 cm⁻¹. Any other figure for such a line is the mean of the two sides', and counts as no value.", "A separate calculation of its harmonic spectrum, by frozen waves, found no imaginary mode at its own wavevectors.", "The remaining notes are on the crystal's structure and ground state.", "At its size, the gap in r²SCAN is typically 20 to 40% too narrow, by our tests, and can be under half the real one."]}, "run_times": {"this_property": ["r²SCAN relaxation in a fixed cell, 3 runs (29 atoms, 5×5×5 k-mesh): from 27 s (3 steps) to 31 s (5 steps) on 16 vCPUs (AMD EPYC), summing to 87 s.", "r²SCAN DFPT Γ-point phonons with their ground state, 4 runs (29 atoms): from 4.0 min (5×5×5 k-mesh) to 7.9 min (7×7×7 k-mesh) on 16 vCPUs, summing to 23 min.", "Together these used 6.5 vCPU-hours."]}}